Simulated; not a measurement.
{"formula": "Pd7InBi2As2", "space_group": "C2/m", "property": "electric field gradients and quadrupole couplings", "method": {"name": "r²SCAN", "program": "dft", "known_error": "In our tests on 74 crystals, 83 quadrupole couplings of various elements lay typically 10% from the measured ones, and within 25% four times in five, though small ones can be far off."}, "notes": ["The gradients are for atoms at rest. Vzz is the tensor's principal value of largest size. A coupling is the size of eQVzz/h, for the isotope's tabulated quadrupole moment Q (Stone, IAEA, INDC(NDS)-0833, 2021, and for Bi arXiv:2503.19488). A site's number counts its element's sites in the structure's order. The gradients are calculated with harder PAW data than usual, which can change the gradients at elements other than Bi by about a tenth.", "Spin–orbit coupling is left out, which can move the gradients at and beside In and Bi. In our tests it moved some heavy elements' by next to nothing, and Bi's in Bi₂Se₃ by over half."], "caution": "Some of these results are doubtful; see the notes after them.", "structure": {"cell": {"a": 5.683, "b": 5.687, "c": 14.396, "beta": 96.59}, "sites": [["Pd", "2a", 0, 0, 0], ["Pd", "4i", 0.1284, 0, 0.4136], ["Pd", "8j", 0.2085, 0.25, 0.8584], ["In", "2b", 0, 0.5, 0], ["Bi", "4i", 0.3713, 0, 0.5964], ["As", "4i", 0.0706, 0, 0.2409]], "relaxed_in": "r²SCAN", "starting_structure": "a calculated one from the Alexandria database"}, "values": {"sites": {"Pd1": {"Vzz_1e21_V_per_m2": null}, "Pd2": {"Vzz_1e21_V_per_m2": null}, "Pd3": {"Vzz_1e21_V_per_m2": null}, "In": {"Vzz_1e21_V_per_m2": null}, "Bi": {"Vzz_1e21_V_per_m2": -19.7, "asymmetry": 0.13, "Vzz_axis": "at 30° to its shortest bond (to Pd)", "isotope": "209Bi", "quadrupole_coupling_size_MHz": 201, "highest_NQR_line_MHz": 33.5}, "As": {"Vzz_1e21_V_per_m2": -6.55, "asymmetry": 0.03, "isotope": "75As", "quadrupole_coupling_size_MHz": 49.2, "highest_NQR_line_MHz": 24.6}}}, "ground_state": {"method": "r²SCAN", "program": "dft", "energy_above_hull_meV_per_atom": 76, "magnetic_order": "none"}, "notes_on_the_results": {"notes": ["In 10²¹ V/m², Vzz comes out as −4.64 (asymmetry 0.01) at Pd1, −5.65 (asymmetry 0.87) at Pd2 and +2.61 (asymmetry 0.54) at Pd3. That isn't given as a value, since it's what is left of large parts that cancel, on which our codes have disagreed.", "In 10²¹ V/m², Vzz comes out as −0.13 (asymmetry 0.94) at In. That isn't given as a value, since it changes much with the k-points.", "By Löwdin's projections, Bi's p orbital along the axis of Vzz holds 1.07 electrons, and the two across it 0.98 each on average. These counts move charge from anions to cations, so they compare only between sites with like neighbours, and to about 0.03 electron. In our tests an imbalance of under 0.2 electron followed the gradient poorly.", "At As, a coarser mesh of k-points may change the gradient by up to a quarter, or by 0.04 × 10²¹ V/m² where it is small.", "Where the asymmetry is near 1, Vzz's sign and axis say little."]}, "run_times": {"this_property": ["r²SCAN single point with electric field gradients, 2 runs (12 atoms, 800 eV cutoff): 44 s (864 k-points) and 53 s (405 k-points) on 16 vCPUs.", "r²SCAN single point (12 atoms, 405 k-points): 22 s on 16 vCPUs (AMD EPYC).", "Together these used 32 vCPU-minutes."]}}